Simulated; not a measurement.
{"formula": "AlSb", "crystal": "AlSb", "space_group": "F-43m", "property": "how much a point defect lowers the lattice thermal conductivity", "of": {"defect": "Ga on Al's site", "site": "4a (0, 0, 0)", "charge": 0, "unpaired_electrons": 0, "guest's_distance_from_that_site_in_r²SCAN_Å": 0.0, "masses_amu": {"Ga": 69.7, "Al": 27.0}, "1e20_per_cm3_as_percent_of_the_atoms": 0.3}, "series": ["Defects on Al's site in AlSb, at a charge of 0, as scatterers of heat", "Ga on Al's site in AlSb, at each charge, as a scatterer of heat", "Ga on Al's site in different crystals, at a charge of 0, as a scatterer of heat"], "method": {"programs": "VASP 6.6.1 for the forces, phono3py 4.13 for three-phonon scattering and the Boltzmann equation, FourPhonon 1.3 for four-phonon scattering, and our own scripts for the sum over the three lowest branches, isotope scattering (by Tamura's formula), relaxations, force constants and T-matrix", "steps": ["The defect's spin and starting structure were taken from a separate search of ours in VASP, among several structures. By that search's energies in r²SCAN+rVV10, set against HSE06's band edges, this is its stable charge for Fermi levels from 0 to 1.76 eV above the valence-band top, in a gap of 1.76 eV.", "It was relaxed in r²SCAN in supercells of 64 and 216 sites, and from r²SCAN's structure in HSE06 and in PBEsol in 64, each at that method's own lattice constants. Since one k-point can distort a defect in the small supercell, r²SCAN relaxed it there with 4 symmetric ones, and the force that one alone then leaves was taken out of the other two methods' relaxations. Its distances and stretching constants are given for the large supercell in r²SCAN, and for the small one in the other two.", "In each of those, force constants were calculated for the guest and its first neighbours, and for any far-moved or spin-bearing atoms and their neighbours, by moves of ±0.02 Å, with symmetry used for equivalent atoms. In r²SCAN's small supercell that was done for the nearest 17 atoms, out to about the second neighbours, and every method takes the outer ones' part from there. HSE06 and PBEsol take the change from the small supercell to the large one from r²SCAN. Further out, to about 12 Å, the change in the force constants comes from the defect's strain and the pure crystal's third-order constants.", "Each phonon's rate of scattering is the T-matrix's, which holds to all orders for one defect in an endless crystal (after Mingo and others, 2010). It's averaged over the defect's orientations, multiplied by the concentration, and added to the phonon's other rates. A rate that is given for a frequency is a weighted mean over the phonons within about 12% of it, each scaled to it as the fourth power (or within about 20% and as the square, for the pure crystal's). So near a sharp resonance it can be far from the rate at that very frequency. Mass and bonds interfere, so their separate parts don't add up to the whole. A resonance here is a frequency at which one scattering channel's phase shift rises through an odd multiple of π/2, where that channel scatters as strongly as it can. It may be sharp or very broad, and is counted only if the shift goes on by at least 0.1π before it falls back. The shifts are found with the crystal's spectrum smoothed over about 0.2% of its highest frequency, so a resonance that needs a sharper feature of that spectrum, such as a flat band's edge, isn't counted. In 200 tests on coarser grids of frequencies and wavevectors, 96% gave the same result within 3%. In the others the lowest resonance moved by up to 60%, or was found on only one grid.", "The pure crystal was relaxed in each method, at 0 K and with no thermal expansion. HSE06's was relaxed in r²SCAN with the hybrid's change in the forces and stress added, as found in a supercell of 64 atoms.", "Its harmonic force constants come from moving each atom by ±0.02 Å, in r²SCAN in a supercell of 216 atoms. HSE06's and PBEsol's are those, plus the method's own difference from r²SCAN in 64 atoms. Each supercell has one k-point, away from Γ, and a cutoff of 420 eV. The dipoles' long-range part has VASP's Born charges in PBEsol, and the electronic permittivity in r²SCAN from our DFT code. It's multiplied by 1.05 in HSE06 and 0.91 in PBEsol, as fitted to their distant force constants.", "Its third- and fourth-order constants were fitted to the forces in small, randomly shaken supercells, in r²SCAN and in PBEsol. HSE06 has no fit of its own. It takes r²SCAN's, with the third order multiplied by 1.04, the ratio of the two methods' cubic forces in one shaken supercell.", "The conductivity is the lattice's alone, with three-phonon, four-phonon and natural isotope scattering, and is a mean over directions unless one is named. Relaxation times were summed over a mesh of 29,791 wavevectors, except in the three lowest branches, which our own script summed over 6,000 distinct ones that crowd towards Γ. There the three- and four-phonon rates are interpolated, with the three-phonon ones near Γ calculated on meshes two and four times as fine. For longer waves than were calculated, both are taken to fall as the square of the frequency. What the full solution of the Boltzmann equation adds to the relaxation times' result was taken from a mesh of 9,261 wavevectors, and the tunnelling between branches was added."], "known_error": "This method missed our pass mark against measurements at 300 K. For 11 impurities that give few free carriers, r²SCAN's added thermal resistivity is typically off by a factor of 1.6, either way, where the mark was 1.5. The worst three are off by 2.5 to 3, and the conductivity itself typically by 22%. Of 21 pairs of their samples that differ clearly, 15 are in the right order. A twelfth impurity gave no result. The change in the force constants is cut off beyond the nearest atoms, in every method alike. Against r²SCAN's own forces for a frozen sound wave, on ten dopants, that put the bonds' part of the scattering off by about 10% in the middle of the acoustic band, and by a typical factor of 1.5 (2.7 at worst) at the lowest frequencies tested, either way. Against published calculations of 12 defects, r²SCAN's added resistivity is within 40% for nine. For three shallow dopants it's about two to four times smaller than theirs, which we haven't explained."}, "results": {"r²SCAN": {"mean_conductivity_at_300_K_W_per_m_K": {"pure": 62.6, "1e17 per cm³": 62.6, "1e18 per cm³": 62.3, "1e19 per cm³": 59.8, "1e20 per cm³": 45.3, "1e21 per cm³": 21.7}, "defects_per_cm3_that_lower_it_by": {"a tenth": 2.5e+19, "half": 3.7e+20}, "with_1e20_defects_per_cm3": {"fall_at_300_K_percent": 28, "added_thermal_resistivity_at_300_K_m_K_per_kW": 6.1, "conductivity_at_300_K_with_part_of_the_scattering_W_per_m_K": {"the change of mass alone": 48.5, "the change of the bonds alone": 60.6}, "other_conductivities_W_per_m_K": {"at 200 K": {"pure": 104, "with_defects": 66.3}, "at 400 K": {"pure": 42.9, "with_defects": 33.8}, "at 600 K": {"pure": 25.1, "with_defects": 21.6}, "with boundaries that limit free paths to 20 nm, at 300 K": {"pure": 6.33, "with_defects": 5.8}, "with boundaries that limit free paths to 100 nm, at 300 K": {"pure": 17.9, "with_defects": 14.8}, "with boundaries that limit free paths to 1000 nm, at 300 K": {"pure": 42.6, "with_defects": 30.9}}, "below_which_half_of_the_heat_is_carried_by_relaxation_times_at_300_K": {"frequency_THz": {"pure": 1.9}, "free_path_nm": {"pure": 350}}, "mean_scattering_rates_of_phonons_at_300_K_per_ns": {"0.5 THz": {"by_the_defects": 0.0091, "by_their_mass_alone": 0.0087, "by_their_bonds_alone": 0.00037, "in_the_pure_crystal": 1.5}, "1 THz": {"by_the_defects": 0.22, "by_their_mass_alone": 0.2, "by_their_bonds_alone": 0.011, "in_the_pure_crystal": 2.8}, "1.5 THz": {"by_the_defects": 4.3, "by_their_mass_alone": 2.9, "by_their_bonds_alone": 0.14, "in_the_pure_crystal": 8.6}, "2 THz": {"by_the_defects": 17, "by_their_mass_alone": 11, "by_their_bonds_alone": 1.2, "in_the_pure_crystal": 19}, "3 THz": {"by_the_defects": 8.8, "by_their_mass_alone": 6.3, "by_their_bonds_alone": 0.9, "in_the_pure_crystal": 14}}}, "lowest_resonance": "none up to 3.7 THz, below which over 90% of the pure crystal's heat is carried", "the_guest's_neighbours": [{"to": "4 Sb", "distance_Å": 2.66, "stretching_constant_eV_per_Å2": 4.8}], "Al's_neighbours_in_the_pure_crystal": [{"to": "4 Sb", "distance_Å": 2.68, "stretching_constant_eV_per_Å2": 5.0}], "principal_stiffnesses_against_moving_that_atom_alone_eV_per_Å2": {"Ga": [7.7, 7.7, 7.7], "Al in the pure crystal": [8.2, 8.2, 8.2]}}, "PBEsol": {"mean_conductivity_at_300_K_W_per_m_K": {"pure": 40.7, "1e17 per cm³": 40.7, "1e18 per cm³": 40.6, "1e19 per cm³": 39.7, "1e20 per cm³": 33.6, "1e21 per cm³": 18.5}, "defects_per_cm3_that_lower_it_by": {"a tenth": 4.8e+19, "half": 7.6e+20}, "with_1e20_defects_per_cm3": {"fall_at_300_K_percent": 17, "added_thermal_resistivity_at_300_K_m_K_per_kW": 5.2, "conductivity_at_300_K_with_part_of_the_scattering_W_per_m_K": {"the change of mass alone": 34.7, "the change of the bonds alone": 40.0}, "other_conductivities_W_per_m_K": {"at 200 K": {"pure": 68.7, "with_defects": 51.7}, "at 400 K": {"pure": 28.0, "with_defects": 24.4}, "at 600 K": {"pure": 16.6, "with_defects": 15.3}, "with boundaries that limit free paths to 20 nm, at 300 K": {"pure": 5.02, "with_defects": 4.7}, "with boundaries that limit free paths to 100 nm, at 300 K": {"pure": 12.2, "with_defects": 10.7}, "with boundaries that limit free paths to 1000 nm, at 300 K": {"pure": 25.9, "with_defects": 21.4}}, "below_which_half_of_the_heat_is_carried_by_relaxation_times_at_300_K": {"frequency_THz": {"pure": 1.3}, "free_path_nm": {"pure": 400}}, "mean_scattering_rates_of_phonons_at_300_K_per_ns": {"0.5 THz": {"by_the_defects": 0.012, "by_their_mass_alone": 0.011, "by_their_bonds_alone": 0.00069, "in_the_pure_crystal": 1.7}, "1 THz": {"by_the_defects": 0.32, "by_their_mass_alone": 0.29, "by_their_bonds_alone": 0.022, "in_the_pure_crystal": 3.1}, "1.5 THz": {"by_the_defects": 8.0, "by_their_mass_alone": 5.6, "by_their_bonds_alone": 0.46, "in_the_pure_crystal": 17}, "2 THz": {"by_the_defects": 12, "by_their_mass_alone": 8.4, "by_their_bonds_alone": 1.8, "in_the_pure_crystal": 35}, "3 THz": {"by_the_defects": 2.7, "by_their_mass_alone": 2.1, "by_their_bonds_alone": 0.41, "in_the_pure_crystal": 35}}}, "lowest_resonance": "none up to 3.3 THz, below which over 90% of the pure crystal's heat is carried", "the_guest's_neighbours": [{"to": "4 Sb", "distance_Å": 2.65, "stretching_constant_eV_per_Å2": 4.8}], "Al's_neighbours_in_the_pure_crystal": [{"to": "4 Sb", "distance_Å": 2.67, "stretching_constant_eV_per_Å2": 5.0}], "principal_stiffnesses_against_moving_that_atom_alone_eV_per_Å2": {"Ga": [7.5, 7.5, 7.5], "Al in the pure crystal": [7.9, 7.9, 7.9]}}}, "structure": {"host": {"cell_in_Å": {"r²SCAN": {"a": 6.184}, "PBEsol": {"a": 6.169}}, "sites_in_r²SCAN": [["Al", "4a", 0.0, 0.0, 0.0], ["Sb", "4c", 0.25, 0.25, 0.25]], "starting_structure": "a measured one from the Crystallography Open Database"}, "the_guest's_place_in_r²SCAN_as_fractions_of_the_cell": [0.0, 0.0, 0.0], "nearby_atoms_in_r²SCAN_in_Å_from_the_guest_with_x_along_a_and_y_in_the_plane_of_a_and_b": [["Ga", 0.0, 0.0, 0.0], ["Sb", 1.54, 1.54, 1.54], ["Sb", -1.54, -1.54, 1.54], ["Sb", -1.54, 1.54, -1.54], ["Sb", 1.54, -1.54, -1.54], ["Al", 3.09, 3.09, 0.0], ["Al", -3.09, -3.09, 0.0], ["Al", -3.09, 0.0, -3.09], ["Al", 0.0, 3.09, -3.09], ["Al", 3.09, 0.0, 3.09], ["Al", 0.0, -3.09, 3.09], ["Al", 3.09, -3.09, 0.0], ["Al", 0.0, -3.09, -3.09], ["Al", 3.09, 0.0, -3.09], ["Al", -3.09, 3.09, 0.0], ["Al", -3.09, 0.0, 3.09], ["Al", 0.0, 3.09, 3.09]]}, "notes": {"on all the methods": ["These values are for this defect alone, spread at random, with no clusters or precipitates. The higher concentrations may be far more than the crystal can dissolve.", "Spin–orbit coupling is left out.", "In r²SCAN, the added resistivity at 1e20 per cm³ changes by 0.61% without the finest mesh of wavevectors, by relaxation times, and by 0.94% if the second neighbours' own force constants come from the strain alone.", "The pure crystal's own force constants and scattering rates were calculated once beforehand, in 218 core-hours, which the runs below leave out."], "on PBEsol": ["Left free, it lost some of the symmetry of r²SCAN's structure in the small supercell, but gained only 3 meV by that. The single k-point lacks that symmetry too and is the likely cause, so it was relaxed again with the symmetry held, and that is the structure used."]}, "run_times": ["r²SCAN relaxation in VASP, 2 runs (64 to 216 atoms): 560 to 1,922 s each on 32 vCPUs (AMD EPYC, Intel Xeon).", "r²SCAN relaxation in VASP (64 atoms): 218 s on 16 vCPUs (Intel Xeon).", "r²SCAN force constants in VASP (64 atoms): 871 s on 16 vCPUs (AMD EPYC).", "the change in the force constants, and the supercell's stability, 4 runs: 1 to 2 s each on 4 vCPUs (AMD EPYC, Intel Xeon).", "r²SCAN force constants in VASP, 2 runs (216 atoms): 1,409 to 1,746 s each on 32 vCPUs (Intel Xeon).", "the T-matrix, and the Boltzmann equation in phono3py, 3 runs: 252 to 513 s each on 16 vCPUs (AMD EPYC, Intel Xeon).", "the scattering's phase shifts, for any resonances, 3 runs: 80 to 104 s each on 16 vCPUs (AMD EPYC).", "HSE06 relaxation in VASP (64 atoms): 747 s on 16 vCPUs (AMD EPYC).", "HSE06 force constants in VASP (64 atoms): 1,037 s on 16 vCPUs (Intel Xeon).", "PBEsol relaxation in VASP, 3 runs (64 atoms): 96 to 323 s each on 16 vCPUs (AMD EPYC, Intel Xeon).", "PBEsol force constants in VASP (64 atoms): 293 s on 16 vCPUs (AMD EPYC)."]}